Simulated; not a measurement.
{"formula": "PtAsS4", "space_group": "C2/m", "property": "orbital make-up of the electronic states", "method": {"name": "r²SCAN+rVV10, with Löwdin's projections of the states", "program": "our DFT code", "known_error": "In our tests on 61 crystals, our DFT code and VASP agreed within 0.05 eV on a centre and 1 point on a share nine times in ten, but another choice of orbitals often changes a share by 10 to 60% of itself, and typically moves a centre by 0.1 eV, or by 0.3 for an early metal's d and 0.7 for a metal's p."}, "notes": ["Our DFT code projects the states on free atoms' orbitals, made orthogonal by Löwdin's method, and our own script averages over energy, so counts and shares are approximate.", "A shell's centre is the mean energy of the middle 80% of its filled states, over all its element's atoms, and its marks are the means around their 10% and 90% points. Its count includes its share of the bonds, so a formally empty shell has one too.", "Energies are from the Fermi level, and states are counted down to −12 eV, or −17 for As 4s, As 4p and S 3p. A shell may have gaps between its marks, so its centre is a mean and needn't be a level. Weight in a distant band can pull a mark far out, and the centre too.", "Densities of states are of both spins, and are converged to about 5%, except beside narrow peaks and in dips. Those at the Fermi level are averaged over about 0.1 eV, so beside a steep edge they take in its tail.", "The rest of the states lies in shells that aren't named, such as most elements' outer s, or in no orbital, as between the atoms. Most metals' empty p shells aren't projected on, so their neighbours' counts and shares take in part of that weight.", "These states are calculated without spin–orbit coupling, which would split Pt 5d."], "structure": {"cell": {"a": 11.576, "b": 3.465, "c": 6.03, "beta": 99.13}, "sites": [["Pt", "2a", 0, 0, 0], ["As", "2d", 0, 0.5, 0.5], ["S", "4i", 0.1218, 0, 0.358], ["S", "4i", 0.3831, 0, 0.1207]], "relaxed_in": "r²SCAN+rVV10", "starting_structure": "a calculated one from the Alexandria database"}, "values": {"filled_shells": {"Pt 5d": {"electrons_per_atom": 8.2, "centre_eV": -5.07, "lower_mark_eV": -7.0, "upper_mark_eV": -2.6}, "As 4s": {"electrons_per_atom": 1.8, "centre_eV": -11.41, "lower_mark_eV": -16.3, "upper_mark_eV": -2.5}, "As 4p": {"electrons_per_atom": 2.6, "centre_eV": null, "lower_mark_eV": null, "upper_mark_eV": -2.9}, "S 3p": {"electrons_per_atom": 4.4, "centre_eV": -3.92, "lower_mark_eV": -7.2, "upper_mark_eV": -1.5}}, "states_at_the_fermi_level_per_eV_per_atom": 0.54, "mean_states_per_eV_per_atom_in_ranges_from_the_fermi_level": {"−1.5 to 0 eV": 0.17, "−0.3 to 0 eV": 0.43, "0 to 0.3 eV": 0.52, "0 to 1.5 eV": 0.44}, "shares_at_the_fermi_level_percent": {"S 3p": 69, "As 4s": 17, "Pt 5d": 9, "As 4p": 1, "the rest": 4}, "states_at_the_fermi_level_per_eV_per_atom_of_its_element": {"Pt 5d": 0.29, "As 4s": 0.56, "As 4p": 0.038, "S 3p": 0.56}}, "ground_state": {"method": "r²SCAN+rVV10", "program": "our DFT code", "energy_above_hull_meV_per_atom": 74, "magnetic_order": "none"}, "notes_on_the_results": {"notes": ["Part of As 4p lies far down, among the s bands, which pull its lower mark down to −14.3 eV, and can pull its centre too, which comes out at −6.59 eV, so neither is given as a value.", "Within 1.5 eV of the Fermi level the density of states, per eV and atom and averaged over about 0.1 eV, is highest (0.84) at +1.45 eV. Unaveraged, it is under 0.002, as in a gap or a very light band, from about −1.08 to −0.48 eV."]}, "run_times": {"this_property": ["Our DFT code, r²SCAN+rVV10 single point with density of states (6 atoms, 726 k-points, 4,400-point k-mesh for the density of states): 33 s on 16 vCPUs (AMD EPYC)."]}}